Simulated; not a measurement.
{"formula": "K3AtBr2", "space_group": "P-3m1", "property": "electric field gradients and quadrupole couplings", "method": {"name": "r²SCAN+rVV10", "program": "dft", "known_error": "In our tests on 74 crystals, 83 quadrupole couplings of various elements lay typically 10% from the measured ones, and within 25% four times in five, though small ones can be far off."}, "notes": ["The gradients are for atoms at rest. Vzz is the tensor's principal value of largest size. A coupling is the size of eQVzz/h, for the isotope's tabulated quadrupole moment Q (Stone, IAEA, INDC(NDS)-0833, 2021). A site's number counts its element's sites in the structure's order.", "Spin–orbit coupling is left out, which can move the gradients at and beside At. In our tests it moved some heavy elements' by next to nothing, and Bi's in Bi₂Se₃ by over half.", "We haven't compared a gradient at At with measurement, so the known error doesn't cover it.", "The remaining notes are on the crystal's structure and ground state.", "Nearly all the compounds of At from which the hull is built are copies of like elements' compounds, so a missing competing phase is likelier than usual.", "Spin–orbit coupling, left out unless a result names it, is strong in At. In our r²SCAN tests it raised four astatides' formation energies by 0.2 eV per At atom, lowered KAtF₄'s by as much, and narrowed the astatides' gaps by up to 0.9 eV.", "The gap in r²SCAN+rVV10 is typically 20 to 30% too narrow, by our tests.", "With spin–orbit coupling a gap in r²SCAN+rVV10 is usually too narrow, so it needn't be nearer the real one than the gap without."], "structure": {"cell": {"a": 4.77, "c": 11.718}, "sites": [["K", "1a", 0, 0, 0], ["K", "2d", "1/3", "2/3", 0.3105], ["At", "1b", 0, 0, 0.5], ["Br", "2d", "1/3", "2/3", 0.8448]], "relaxed_in": "r²SCAN+rVV10", "starting_structure": "a guess, made by putting other elements into another crystal's structure, with its cell estimated from like compounds, by learned potentials and a fit to DFT's volumes"}, "values": {"sites": {"K1": {"Vzz_1e21_V_per_m2": 0.43, "asymmetry": 0.0, "isotope": "39K", "quadrupole_coupling_size_MHz": 0.632, "highest_NQR_line_MHz": 0.316}, "K2": {"Vzz_1e21_V_per_m2": -0.112, "asymmetry": 0.0, "isotope": "39K", "quadrupole_coupling_size_MHz": 0.164, "highest_NQR_line_MHz": 0.082}, "At": {"Vzz_1e21_V_per_m2": 13.2, "asymmetry": 0.0}, "Br": {"Vzz_1e21_V_per_m2": -1.48, "asymmetry": 0.0, "Vzz_axis": "along c", "isotope": "79Br", "quadrupole_coupling_size_MHz": 11.0, "highest_NQR_line_MHz": 5.52}}}, "ground_state": {"method": "r²SCAN+rVV10", "program": "dft", "energy_above_hull_meV_per_atom": 9, "magnetic_order": "none"}, "notes_on_the_results": {"notes": ["By Löwdin's projections, Br's p orbital along the axis of Vzz holds 1.93 electrons, and the two across it 1.93 each on average. These counts move charge from anions to cations, so they compare only between sites with like neighbours, and to about 0.03 electron. In our tests an imbalance of under 0.2 electron followed the gradient poorly."]}, "run_times": {"this_property": ["r²SCAN+rVV10 single point with electric field gradients (6 atoms, 243 k-points): 14 s on 4 vCPUs (Intel Xeon).", "r²SCAN+rVV10 single point (6 atoms, 243 k-points): 17 s on 4 vCPUs (Intel Xeon).", "Together these used 2.1 vCPU-minutes."]}}